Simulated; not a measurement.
{"formula": "CsCeCr2O8", "space_group": "C2/m", "property": "orbital make-up of the electronic states", "method": {"name": "r²SCAN+U (U = 1 eV on Ce and 1 eV on Cr), with Löwdin's projections of the states", "program": "dft", "known_error": "We haven't tested it with a U on an f shell, and without a U another choice of orbitals often changes a share by 10 to 60% of itself, and typically moves a centre by 0.1 eV, or by 0.3 for an early metal's d and 0.7 for a metal's p."}, "notes": ["The DFT code projects the states on free atoms' orbitals, made orthogonal by Löwdin's method, and our own script averages over energy, so counts and shares are approximate.", "A shell's centre is the mean energy of the middle 80% of its filled states, over all its element's atoms, and its marks are the means around their 10% and 90% points. Its count includes its share of the bonds, so a formally empty shell has one too.", "What a shell has below the lowest energy that is counted, as in the 2s bands of N, O and F, is left out, so its count can be short.", "Energies are from the valence-band top, and states are counted down to −12 eV, or −17 for Cs 5p. A shell may have gaps between its marks, so its centre is a mean and needn't be a level. Weight in a distant band can pull a mark far out, and the centre too.", "The U lowers the filled states of the shell that it acts on and raises the empty ones, so these figures depend on its size.", "The shares of the highest filled and the lowest empty state are means over any states that are degenerate with them. Those within 0.3 eV can differ, since a flatter band nearby can outweigh that state.", "The rest of the states lies in shells that aren't named, such as most elements' outer s, or in no orbital, as between the atoms. Most metals' empty p shells aren't projected on, so their neighbours' counts and shares take in part of that weight.", "The empty d shell of Cs isn't projected on, so the other atoms' shares take in part of that weight.", "The d shell of Ce is wide enough to take in part of the neighbours' states, so its weight in the filled states can be too high.", "These states are calculated without spin–orbit coupling, which would split Ce 4f and Cs 5p.", "The remaining notes are on the crystal's structure and ground state.", "In our tests on UO₂, CeO₂ and CeF₃, the gap in r²SCAN+U was about 1 to 3 eV too narrow (against the measured gaps in Chen and Kaltsoyannis, J. Phys. Chem. C 126, 11426, 2022; Lukens et al., Chemical Science, 2023; and Itoh et al., Journal of Luminescence, 2009).", "r²SCAN+U can choose the wrong magnetic order, or give one to a crystal that really has none."], "caution": "The crystal's structure or ground state is in some doubt; see the notes after the results.", "structure": {"cell": {"a": 9.247, "b": 5.903, "c": 8.916, "beta": 95.28}, "sites": [["Cs", "2a", 0, 0, 0], ["Ce", "2c", 0, 0, 0.5], ["Cr", "4i", 0.3843, 0, 0.7123], ["O", "4i", 0.253, 0, 0.5745], ["O", "4i", 0.3214, 0, 0.8736], ["O", "8j", 0.0155, 0.2698, 0.3036]], "relaxed_in": "r²SCAN+U (U = 1 eV on Ce and 1 eV on Cr)", "starting_structure": "a calculated one from the Alexandria database"}, "values": {"filled_shells": {"Cs 5p": {"electrons_per_atom": 6.0, "centre_eV": -8.26, "lower_mark_eV": -8.3, "upper_mark_eV": -7.4}, "Ce 5d": {"electrons_per_atom": 1.0, "centre_eV": -5.35, "lower_mark_eV": -6.7, "upper_mark_eV": -3.3}, "Ce 4f": {"electrons_per_atom": 1.2, "centre_eV": -0.31, "lower_mark_eV": -4.0, "upper_mark_eV": 0.0}, "Cr 3d": {"electrons_per_atom": 3.9, "centre_eV": -6.14, "lower_mark_eV": -6.6, "upper_mark_eV": -5.7}, "O 2p": {"electrons_per_atom": 4.7, "centre_eV": -4.56, "lower_mark_eV": -6.4, "upper_mark_eV": -3.0}}, "shares_within_0.3_eV_of_the_valence_band_top_percent": {"Ce 4f": 99}, "shares_within_0.3_eV_of_the_conduction_band_bottom_percent": {"Cr 3d": 53, "O 2p": 34, "Ce 5d": 7, "Ce 4f": 1, "the rest": 5}, "shares_of_the_highest_filled_state_percent": {"Ce 4f": 100}, "shares_of_the_lowest_empty_state_percent": {"Cr 3d": 54, "O 2p": 29, "Ce 5d": 13, "the rest": 4}, "other_spins_edge_below_the_valence_band_top_eV": 2.82, "other_spins_edge_above_the_conduction_band_bottom_eV": 0.03, "top_and_bottom_have_opposite_spins": false}, "ground_state": {"method": "r²SCAN+U", "program": "dft", "energy_above_hull_meV_per_atom": 50, "magnetic_order": "ferromagnetic", "kind_of_order_is_decided_in_this_method": false}, "notes_on_the_results": {"notes": ["The highest energy at which Cs 5p holds most of the states is −8.13 eV, and the next band begins 1.40 eV above that.", "The remaining notes are on the crystal's structure and ground state.", "The magnetic order is undecided, since the lowest states are too close to rank with confidence.", "The electrons with a U may settle in several states, and this is the lowest that a search found in this cell."]}, "run_times": {"this_property": ["r²SCAN+U single point with density of states (12 atoms, 144 k-points, 847-point k-mesh for the density of states, spin-polarised): 2.9 min on 16 vCPUs (Intel Xeon)."]}}